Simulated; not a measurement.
{"material": "I4/mcm Cr₅B₃(112) on R-3m Sb(0001)", "family": "joints between two conductors", "design": {"substrate": "Sb", "film": "Cr5B3", "fit": 1}, "method": "One abrupt interface between two stoichiometric slabs in vacuum, at 0 K, with the film strained to the substrate. Each crystal was relaxed beforehand in r²SCAN+rVV10 in VASP. The learned potential PET-MAD ranked its faces and endings, and with D3 chose the arrangement, and but for a ferromagnet set the film's thinning and inner displacements and each slab's far face, which DFT holds as they are. r²SCAN+rVV10 in our DFT code (PAW, 480 eV, dipole correction) relaxed up to 6 Å on each side of the interface, and the same atoms of each slab alone, for up to three pairs of endings. The values are those of the pair with the highest work of separation less what its two cuts cost in the potential.", "check_against_measurements": {"summary": "The works were compared with published values for 30 pairs. The 6 pairs of solid elements, whose values rest on estimated surface energies, were 0.27 J/m² off (root mean square), but the 24 of a metal on a carbide, nitride or boride, mostly measured as liquid drops and then raised by 28% (the median by which the solid metals' calculated surface energies exceed their liquids' measured surface tensions), were 1.3 J/m² too high on average, and their differences hardly beat predicting none (1.15 against 1.26 J/m²). The work functions of 41 faces, nearly all of elements, were 0.31 eV off, and 0.11 eV too low on average. Works between other compounds, and the distance, are unchecked. About a fifth of the library was added after this comparison: most of its magnets, ordered alloys and semimetals, every crystal of over 24 atoms, and those with Pr, Nd or a noble gas.", "properties": {"work of separation": {"bar": "missed, with an error in a change of 1.18 J/m², against a bar of 0.45 and 1.44 for predicting no change", "least_change_taken_as_resolved": "1.45 J/m²"}, "contact potential": {"bar": "missed, with an error in a change of 0.41 eV, against a bar of 0.30 and 0.82 for predicting no change", "least_change_taken_as_resolved": "0.45 eV"}}}, "known_limit": "Where a line on other endings gives only their values, their warnings weren't printed. Such an ending may have a field, charge in its bands, next to no gap or rearranged atoms, as about half of those in a test of junctions did.", "warnings": ["Nothing tests whether the two crystals would react, or whether this interface could be grown. Other faces, endings or oxygen contents can give very different values."], "caution": "Some of these results are doubtful; see the notes after them.", "substrate": {"formula": "Sb", "space_group": "R-3m", "lattice_lengths_A": [4.33, 4.33, 11.337], "face": "(0001)", "cells_in_the_ending": 1, "outer_planes_before_relaxing": "Sb, Sb at 1.5 Å", "bare_work_function_eV": 4.24}, "film": {"formula": "Cr5B3", "space_group": "I4/mcm", "lattice_lengths_A": [5.404, 5.404, 9.836], "face": "(112)", "cells_in_the_ending": 1, "outer_planes_before_relaxing": "Cr₂B, Cr at 0.4 Å, Cr₂ at 0.8 Å, Cr₃ at 1.3 Å", "bare_work_function_eV": 4.96}, "fit": "2 cells of Cr₅B₃(112) on 6 of Sb(0001), with [1-10] along [10-10], in 97.4 Å² and 176 atoms; the film is strained by +4.3% and −1.9% in the plane and −0.2% along its normal", "values": {"work_of_separation_J_per_m2": 2.52, "shortest_distance_across_A": 2.51, "contact_potential_eV": 0.73}, "standard_errors": {}, "definitions": {"work_of_separation_J_per_m2": "The energy to part the interface into two relaxed slabs, with the film still strained.", "shortest_distance_across_A": "The shortest distance between an atom of the substrate and one of the film.", "contact_potential_eV": "The film's work function less the substrate's, on the bare faces that join."}, "search": ["the learned potential PET-MAD, with D3's dispersion, relaxed 30 placings of 3 pairs of endings, and has a work of separation of 2.63 J/m² for this one", "Sb ends, before relaxing and in one cell of its face, in Sb, Sb at 1.5 Å", "Cr₅B₃ ends, before relaxing and in one cell of its face, in Cr₂B, Cr at 0.4 Å, Cr₂ at 0.8 Å, Cr₃ at 1.3 Å"], "other_endings": ["in the same DFT with Cr₅B₃ ending in Cr₂, Cr₃ at 0.6 Å, B at 0.8 Å, CrB₄ at 1.5 Å, which ranks 0.34 J/m² behind: contact potential −0.33 eV and work of separation 2.27 J/m²", "in the same DFT with Cr₅B₃ ending in CrB₄, Cr at 0.3 Å, Cr₂B at 1.0 Å, Cr at 1.3 Å, which ranks 1.43 J/m² behind: contact potential +0.98 eV and work of separation 1.09 J/m²"], "bonding": "shortest distance across 2.51 Å (B–Sb, the film's atom first); contacts within 1.17 times their covalent radii and 0.7 Å of both atoms' shortest: B–Sb 1.0 per nm² at 2.51 Å, Cr–Sb 28.7 per nm² at 2.57–3.16 Å", "structure": {"cell_A": [[0.0, 7.499, 0.0], [-12.989, 0.0, 0.0], [0.0, 0.0, 40.32]], "symbols": "Sb Sb Sb Sb Sb Sb Sb Sb Sb Sb Sb Sb Sb Sb Sb Sb Sb Sb Sb Sb Sb Sb Sb Sb Sb Sb Sb Sb Sb Sb Sb Sb Sb Sb Sb Sb Sb Sb Sb Sb Sb Sb Sb Sb Sb Sb Sb Sb Cr B B B B Cr B Cr Cr Cr Cr Cr Cr Cr Cr B Cr B B B B Cr B Cr Cr Cr Cr Cr Cr Cr Cr B Cr B B B B Cr B Cr Cr Cr Cr Cr Cr Cr Cr B Cr B B B B Cr B Cr Cr Cr Cr Cr Cr Cr Cr B Cr B B B B Cr B Cr Cr Cr Cr Cr Cr Cr Cr B Cr B B B B Cr B Cr Cr Cr Cr Cr Cr Cr Cr B Cr B B B B Cr B Cr Cr Cr Cr Cr Cr Cr Cr B Cr B B B B Cr B Cr Cr Cr Cr Cr Cr Cr Cr B", "substrate_atoms": 48, "positions_from_the_learned_potential_A": [[-8.66, 0.01, 7.36], [-6.49, 1.25, 8.86], [-8.65, 2.5, 11.18], [-6.49, 3.75, 12.67], [-6.49, 1.25, 14.93], [-8.7, 2.47, 16.46], [-8.67, 7.45, 18.38], [-6.56, 0.25, 20.47], [-10.82, 3.75, 7.36], [-8.66, 5.0, 8.86], [-10.82, 6.25, 11.18], [-8.66, 7.5, 12.67], [-8.66, 5.0, 14.93], [-10.79, 6.19, 16.46], [-10.83, 3.75, 18.57], [-9.79, 5.74, 20.54], [-4.33, 0.01, 7.36], [-2.16, 1.25, 8.86], [-4.32, 2.5, 11.18], [-2.16, 3.75, 12.67], [-2.16, 1.25, 14.93], [-4.34, 2.48, 16.45], [-4.29, 0.11, 18.62], [-2.42, 7.41, 20.96], [-6.49, 3.75, 7.36], [-4.33, 5.0, 8.86], [-6.49, 6.25, 11.18], [-4.33, 7.5, 12.67], [-4.33, 5.0, 14.93], [-6.46, 6.3, 16.46], [-7.37, 3.68, 19.52], [-4.72, 4.85, 19.85], [-12.99, 0.01, 7.36], [-10.82, 1.25, 8.86], [-12.98, 2.5, 11.18], [-10.82, 3.75, 12.67], [-10.82, 1.25, 14.93], [-12.96, 2.53, 16.43], [-12.85, 1.14, 19.99], [-9.85, 1.65, 20.52], [-2.16, 3.75, 7.36], [-12.99, 5.0, 8.86], [-2.16, 6.25, 11.18], [-0.0, 7.5, 12.67], [-12.99, 5.0, 14.93], [-2.19, 6.25, 16.44], [-2.21, 3.43, 19.69], [-12.93, 5.58, 19.75], [-1.44, 7.41, 32.84], [-0.2, 5.63, 32.74], [-0.2, 1.68, 32.74], [-3.39, 6.57, 32.96], [-3.38, 0.74, 32.96], [-5.43, 7.41, 32.71], [-3.93, 3.65, 32.24], [-2.25, 4.97, 32.1], [-2.25, 2.34, 32.1], [-12.79, 3.66, 31.91], [-4.69, 1.81, 31.67], [-4.69, 5.5, 31.67], [-3.06, 7.41, 30.98], [-0.58, 6.14, 30.74], [-0.58, 1.17, 30.74], [-5.25, 7.4, 30.65], [-3.82, 3.65, 30.09], [-2.59, 1.8, 29.97], [-2.6, 5.51, 29.98], [-12.32, 2.77, 30.0], [-12.32, 4.54, 30.0], [-1.36, 3.66, 29.83], [-12.86, 7.4, 29.22], [-4.62, 1.21, 29.11], [-4.62, 6.1, 29.11], [-2.12, 7.4, 28.87], [-0.52, 5.52, 28.45], [-0.52, 1.79, 28.45], [-11.96, 3.66, 28.06], [-2.93, 2.37, 27.85], [-2.93, 4.94, 27.85], [-1.18, 3.65, 27.68], [-12.73, 7.4, 27.11], [-4.99, 5.53, 26.97], [-4.99, 1.78, 26.97], [-1.74, 6.51, 26.97], [-1.74, 0.79, 26.97], [-3.75, 7.4, 26.84], [-2.29, 3.66, 26.26], [-0.54, 4.94, 26.08], [-0.53, 2.37, 26.08], [-4.49, 3.66, 25.89], [-2.95, 1.78, 25.48], [-2.95, 5.53, 25.48], [-1.35, 7.4, 25.04], [-5.34, 6.13, 24.84], [-5.34, 1.19, 24.84], [-3.58, 7.4, 24.69], [-2.12, 3.66, 24.13], [-0.86, 1.78, 23.96], [-0.86, 5.53, 23.94], [-4.14, 2.78, 23.97], [-4.15, 4.55, 23.95], [-12.63, 3.66, 23.86], [-4.67, 7.4, 23.21], [-2.95, 1.24, 23.17], [-2.93, 6.08, 23.17], [-0.36, 7.41, 22.89], [-11.85, 5.55, 22.36], [-11.83, 1.76, 22.4], [-3.75, 3.65, 22.09], [-1.24, 2.41, 21.95], [-1.25, 4.84, 21.93], [-12.49, 3.64, 21.77], [-7.94, 7.41, 32.84], [-6.7, 5.63, 32.74], [-6.7, 1.68, 32.74], [-9.88, 6.57, 32.96], [-9.88, 0.74, 32.96], [-11.92, 7.41, 32.71], [-10.42, 3.65, 32.24], [-8.75, 4.97, 32.1], [-8.75, 2.34, 32.1], [-6.3, 3.66, 31.91], [-11.19, 1.81, 31.67], [-11.19, 5.5, 31.67], [-9.55, 7.41, 30.98], [-7.07, 6.14, 30.74], [-7.07, 1.17, 30.74], [-11.74, 7.4, 30.65], [-10.31, 3.65, 30.09], [-9.09, 1.8, 29.97], [-9.09, 5.51, 29.98], [-5.83, 2.77, 30.0], [-5.82, 4.54, 30.0], [-7.85, 3.66, 29.83], [-6.36, 7.4, 29.22], [-11.11, 1.21, 29.11], [-11.11, 6.1, 29.11], [-8.61, 7.4, 28.87], [-7.02, 5.52, 28.45], [-7.02, 1.79, 28.45], [-5.47, 3.66, 28.06], [-9.43, 2.37, 27.85], [-9.43, 4.94, 27.85], [-7.67, 3.65, 27.68], [-6.23, 7.4, 27.11], [-11.48, 5.53, 26.97], [-11.48, 1.78, 26.97], [-8.24, 6.51, 26.97], [-8.24, 0.79, 26.97], [-10.24, 7.4, 26.84], [-8.78, 3.65, 26.26], [-7.03, 4.94, 26.08], [-7.03, 2.37, 26.09], [-10.98, 3.66, 25.89], [-9.44, 1.78, 25.47], [-9.44, 5.53, 25.47], [-7.85, 7.4, 25.06], [-11.84, 6.13, 24.82], [-11.84, 1.18, 24.83], [-10.09, 7.4, 24.7], [-8.62, 3.65, 24.11], [-7.36, 1.8, 23.97], [-7.37, 5.51, 23.98], [-10.65, 2.76, 23.97], [-10.66, 4.55, 23.97], [-6.11, 3.66, 23.81], [-11.16, 7.4, 23.2], [-9.4, 1.2, 23.16], [-9.41, 6.11, 23.17], [-6.89, 7.4, 22.99], [-5.45, 5.56, 22.44], [-5.39, 1.78, 22.5], [-10.29, 3.66, 22.14], [-7.67, 2.43, 21.92], [-7.7, 4.83, 21.94], [-5.91, 3.62, 21.65]], "relaxed_positions_A": [[-8.66, 0.01, 7.36], [-6.49, 1.25, 8.86], [-8.65, 2.5, 11.18], [-6.49, 3.75, 12.67], [-6.49, 1.25, 14.93], [-8.69, 2.48, 16.51], [-8.66, 7.34, 18.4], [-6.55, 0.24, 20.46], [-10.82, 3.75, 7.36], [-8.66, 5.0, 8.86], [-10.82, 6.25, 11.18], [-8.66, 7.5, 12.67], [-8.66, 5.0, 14.93], [-10.82, 6.22, 16.46], [-10.94, 3.65, 18.76], [-9.77, 5.69, 20.57], [-4.33, 0.01, 7.36], [-2.16, 1.25, 8.86], [-4.32, 2.5, 11.18], [-2.16, 3.75, 12.67], [-2.16, 1.25, 14.93], [-4.34, 2.5, 16.45], [-4.18, 0.26, 18.8], [-2.31, 7.41, 21.03], [-6.49, 3.75, 7.36], [-4.33, 5.0, 8.86], [-6.49, 6.25, 11.18], [-4.33, 7.5, 12.67], [-4.33, 5.0, 14.93], [-6.48, 6.26, 16.47], [-7.31, 3.67, 19.48], [-4.73, 4.94, 19.88], [-12.99, 0.01, 7.36], [-10.82, 1.25, 8.86], [-12.98, 2.5, 11.18], [-10.82, 3.75, 12.67], [-10.82, 1.25, 14.93], [-12.98, 2.51, 16.44], [-12.82, 1.3, 19.95], [-9.79, 1.58, 20.57], [-2.16, 3.75, 7.36], [-12.99, 5.0, 8.86], [-2.16, 6.25, 11.18], [0.0, 7.5, 12.67], [-12.99, 5.0, 14.93], [-2.17, 6.23, 16.47], [-2.28, 3.42, 19.73], [-12.88, 5.76, 19.8], [-1.38, 7.39, 32.85], [-0.14, 5.61, 32.75], [-0.14, 1.66, 32.75], [-3.32, 6.55, 32.97], [-3.32, 0.72, 32.97], [-5.37, 7.39, 32.72], [-3.86, 3.64, 32.25], [-2.19, 4.95, 32.11], [-2.19, 2.33, 32.11], [-12.73, 3.64, 31.92], [-4.63, 1.79, 31.68], [-4.63, 5.48, 31.68], [-2.99, 7.39, 30.99], [-0.51, 6.12, 30.75], [-0.51, 1.15, 30.76], [-5.19, 7.38, 30.66], [-3.75, 3.63, 30.1], [-2.53, 1.78, 29.98], [-2.53, 5.49, 29.99], [-12.26, 2.75, 30.01], [-12.25, 4.52, 30.02], [-1.3, 3.64, 29.84], [-12.79, 7.38, 29.23], [-4.55, 1.19, 29.12], [-4.55, 6.08, 29.12], [-2.06, 7.38, 28.88], [-0.46, 5.5, 28.46], [-0.46, 1.77, 28.46], [-11.9, 3.64, 28.07], [-2.87, 2.35, 27.87], [-2.87, 4.92, 27.87], [-1.11, 3.63, 27.69], [-12.66, 7.38, 27.12], [-4.92, 5.51, 26.98], [-4.93, 1.76, 26.98], [-1.68, 6.49, 26.98], [-1.68, 0.78, 26.98], [-3.7, 7.38, 26.84], [-2.24, 3.63, 26.27], [-0.49, 4.91, 26.09], [-0.49, 2.35, 26.09], [-4.45, 3.64, 25.89], [-2.9, 1.76, 25.49], [-2.9, 5.51, 25.47], [-1.29, 7.38, 25.07], [-5.3, 6.11, 24.84], [-5.29, 1.17, 24.84], [-3.55, 7.38, 24.69], [-2.1, 3.64, 24.11], [-0.83, 1.76, 23.97], [-0.83, 5.51, 23.95], [-4.11, 2.77, 23.98], [-4.14, 4.53, 23.95], [-12.6, 3.64, 23.85], [-4.63, 7.38, 23.18], [-2.92, 1.22, 23.2], [-2.91, 6.06, 23.19], [-0.28, 7.39, 22.91], [-11.84, 5.54, 22.38], [-11.82, 1.72, 22.42], [-3.73, 3.63, 22.09], [-1.21, 2.45, 21.95], [-1.2, 4.82, 21.9], [-12.44, 3.62, 21.73], [-7.87, 7.39, 32.85], [-6.63, 5.61, 32.75], [-6.63, 1.66, 32.75], [-9.82, 6.55, 32.97], [-9.81, 0.72, 32.97], [-11.86, 7.39, 32.72], [-10.36, 3.64, 32.25], [-8.68, 4.95, 32.11], [-8.68, 2.33, 32.11], [-6.24, 3.64, 31.92], [-11.12, 1.79, 31.68], [-11.12, 5.48, 31.68], [-9.49, 7.39, 30.99], [-7.01, 6.12, 30.75], [-7.01, 1.15, 30.76], [-11.68, 7.38, 30.66], [-10.25, 3.63, 30.1], [-9.02, 1.78, 29.98], [-9.03, 5.49, 29.99], [-5.76, 2.75, 30.01], [-5.76, 4.52, 30.02], [-7.79, 3.64, 29.84], [-6.3, 7.38, 29.23], [-11.05, 1.19, 29.12], [-11.05, 6.08, 29.12], [-8.55, 7.38, 28.88], [-6.95, 5.5, 28.46], [-6.95, 1.77, 28.46], [-5.4, 3.64, 28.07], [-9.36, 2.35, 27.87], [-9.36, 4.92, 27.87], [-7.61, 3.63, 27.69], [-6.17, 7.38, 27.12], [-11.42, 5.51, 26.98], [-11.42, 1.76, 26.98], [-8.17, 6.49, 26.98], [-8.17, 0.78, 26.98], [-10.19, 7.38, 26.83], [-8.74, 3.63, 26.27], [-6.99, 4.92, 26.1], [-6.98, 2.35, 26.09], [-10.93, 3.64, 25.89], [-9.4, 1.76, 25.48], [-9.39, 5.51, 25.47], [-7.8, 7.38, 25.08], [-11.8, 6.1, 24.83], [-11.79, 1.17, 24.83], [-10.05, 7.38, 24.68], [-8.58, 3.63, 24.11], [-7.34, 1.77, 23.95], [-7.35, 5.49, 23.98], [-10.62, 2.75, 23.97], [-10.63, 4.52, 23.97], [-6.09, 3.63, 23.83], [-11.12, 7.37, 23.18], [-9.4, 1.2, 23.19], [-9.4, 6.06, 23.19], [-6.82, 7.36, 22.99], [-5.42, 5.53, 22.42], [-5.36, 1.77, 22.54], [-10.28, 3.63, 22.14], [-7.64, 2.44, 21.88], [-7.68, 4.77, 21.93], [-5.88, 3.6, 21.67]], "largest_force_eV_per_A": 0.054}, "notes_on_the_results": {"warnings": ["The interface has rearranged, moving an atom of Sb in Sb by 1.8 Å. The work includes that, and another search could end elsewhere."]}, "run_times": ["structure search with the learned potential PET-MAD and D3 (176 atoms): 478 s on 16 vCPUs (AMD EPYC).", "r²SCAN+rVV10 relaxation of a slab in our DFT code, 7 runs (48 to 176 atoms): 44 to 649 s each on 16 vCPUs (AMD EPYC, Intel Xeon).", "r²SCAN+rVV10 single point of a slab in our DFT code, 7 runs (48 to 176 atoms): 46 to 451 s each on 16 vCPUs (AMD EPYC, Intel Xeon)."]}